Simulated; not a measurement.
{"fragment": "Ir", "formula": "Ir", "covered_by": "N*, 6 in the cell, or 5.8 a nm²", "face": "Ir(111)", "about": "Part of a network of reactions for the thermal atomic layer deposition of Ir on itself. The slab was cut from the crystal at rev-vdW-DF2's lattice (a = 3.859 Å), and is 11.1 Å thick, with its lowest 67% of atoms held. In rev-vdW-DF2's tests of this slab with Cl, CO and an adatom, a finer k-mesh than the energies' moved an energy of adsorption by up to 0.02 eV (1.0%), a wider cell (where the site was the same) by 0.05 eV (2.3%), and more held layers by 0.06 eV (2.9%), where the percentages are of those energies' mean size.", "method": "Plane-wave PAW DFT in our DFT code. rev-vdW-DF2 made the structures and vibrations, from starts that learned potentials proposed, and r²SCAN+rVV10, optB88-vdW and RPBE are single points on those structures. optB88-vdW is close kin to rev-vdW-DF2, so their agreement shows little. RPBE has no dispersion, so it binds large fragments too weakly, to the slab and to each other. A star marks what is adsorbed. Energies are electronic, with no zero-point energy unless they say so. PET-MAD ran with D3 dispersion. The slab is Ir96, with its lowest 64 atoms held, in a cell of 1.03 nm² by 27.5 Å, with a dipole correction. Its k-mesh is 2×2 shifted for structures and 3×3 shifted for energies, which are extrapolated from a Gaussian smearing of 0.2 eV. Each energy had a search for lower electronic states. rev-vdW-DF2's also tested for a magnet, and the other methods have spin only where it found one. In a bond or a structure the slab's atoms are marked (s) and the layer's (l), and z is from the slab's highest atom under the layer alone. Atoms count as bonded within 1.22 times the sum of their covalent radii plus 0.1 Å, and hollows of different stacking aren't told apart. Wavenumbers are with the slab held still, so by the reduced mass the stretch of a bond to one of its atoms is too low, by up to about half where that atom is much the lighter. The layer is held still too, so the stretch of a heavy atom's bond to one of its light atoms can be several times too low. The layer's copies are spectators, and whatever the equation names is added to them. Every structure has that same count, which stay whole on the slab but are arranged anew, and its energy is taken against the layer alone, as its own search arranged it, which needn't be the lowest way. What is added can squeeze the spectators into the rest of a small cell, which can cost more than on a wide face at this coverage. Only a metal atom that is added, bare or in a complex, may bond to spectators, and not if one of its ligands is their like. Any other bond to one counts as another species, and so as another step. Whether such a layer would form, or last at a process's temperature, isn't tested here.", "the_layer_alone_in_rev-vdW-DF2": {"copies_by_their_bonds": {"N to 3 Ir": 6}}, "known_errors": ["Against 9 binding energies of H, O and small molecules on Ru, Rh and Ir, derived from measurements, the mean absolute error was 0.33 eV (29% of the mean size) in rev-vdW-DF2, 0.49 (43%) in r²SCAN+rVV10, 0.33 (29%) in optB88-vdW and 0.29 (25%) in RPBE. In rev-vdW-DF2, all of them were too strong. RPBE's error is mostly that of NH₃ and two alkanes, which it binds too weakly or not at all. In rev-vdW-DF2, 7 differences between them of over 0.2 eV (0.61 on average) were 25% off, and 100% had the right sign. So rev-vdW-DF2 missed our pass mark (0.2 eV and 25%, with differences under 50% off and 85% right in sign). Trends between faces are barely tested. No measured case had a halogen, a precursor or a large ligand, or was on Mo or a compound.", "That check is of clean faces. Among spectators only two values were checked, water's binding among O on Ru and CO's barrier to burning among O on Rh (with 0.44 of a layer, against the measured 0.5), and the mean absolute error was 0.18 eV (20% of the mean size) in rev-vdW-DF2, 0.33 (37%) in r²SCAN+rVV10, 0.18 (21%) in optB88-vdW and 0.27 (30%) in RPBE. These are too few for a pass.", "A lower arrangement may exist. A fragment that is no step's reactant has seldom had such a start.", "Of 161 random states and tops on covered faces, a search twice as long from another seed found one lower by over 0.1 eV for 29 (18%), by 1.12 eV at most, and only a higher one for 25. It found one for 1 of the 2 that had none.", "In 14 random cases with no spin in the narrower cells, VASP's r²SCAN+rVV10 gave the saddles' heights over their two ends within 0.008 eV of this program's on average (1.0% of their mean size), and 0.04 eV at worst."], "search": "The learned potential PET-MAD relaxed 72 starts, and then 32 changes to the lowest. Another learned potential relaxed the lowest again. DFT relaxed 2 of the proposed structures.", "reaction": "Ir(solid) → Ir*", "its_energy_eV": {"covered": {"rev-vdW-DF2": 1.9, "r²SCAN+rVV10": 2.05, "optB88-vdW": 1.8, "RPBE": 1.8, "range": "0.25 eV, 13% of their mean size (0.25 eV without RPBE)", "signs": "agree"}, "clean": {"rev-vdW-DF2": 1.83, "r²SCAN+rVV10": 1.93, "optB88-vdW": 1.73, "RPBE": 1.72}}, "rise_from_the_clean_face_eV": {"rev-vdW-DF2": 0.07, "r²SCAN+rVV10": 0.11, "optB88-vdW": 0.07, "RPBE": 0.09, "range": "0.04 eV, of values near zero (0.04 eV without RPBE)", "signs": "agree"}, "in_rev-vdW-DF2": {"bonded": "Ir to 3 Ir; Ir to a spectator's N (×2)", "bonded_on_the_clean_face": "Ir to 3 Ir", "bonds_to_the_slab_Å": {"Ir1–Ir(s)": [2.56, 2.63, 2.64]}, "bader_charge_e": 0.55, "work_function_eV": {"the_layer_alone": 6.12, "with_it": 5.68}, "wavenumbers_cm-1": "99 169 193", "to_the_nearest_spectators_Å": ["Ir1–N(l) 1.91", "Ir1–N(l) 1.91", "Ir1–N(l) 4.38"], "structure_Å": "Ir1 0.00 0.00 1.87; Ir(s) -1.22 0.72 -0.27; Ir(s) 0.23 -1.81 -0.04; Ir(s) 1.62 0.72 -0.08; N(l) -1.15 -1.47 1.45; N(l) 0.71 1.72 1.44; N(l) 4.21 -0.87 1.05"}, "run_times": ["a search for a fragment's layers with the learned potential PET-MAD (116 atoms): 1,474 s on 16 vCPUs (AMD EPYC).", "anneals by molecular dynamics, and relaxations with a learned potential, and not DFT (102 atoms): 120 s on one shared H100.", "relaxations with a learned potential, and not DFT, 2 runs (102 to 103 atoms): 1 s each on one shared H100.", "rev-vdW-DF2 relaxation of a slab in our DFT code, 7 runs (102 to 103 atoms): 79 to 205 s each on 16 vCPUs (AMD EPYC).", "rev-vdW-DF2 single point on a slab in our DFT code, with a search for lower electronic states, 3 runs (102 to 103 atoms): 48 to 1,320 s each on 16 vCPUs (AMD EPYC, Intel Xeon).", "a search for a fragment's poses with the learned potential PET-MAD (97 atoms): 60 s on 16 vCPUs (AMD EPYC).", "a search for a fragment's poses among spectators with the learned potential PET-MAD (103 atoms): 113 s on 16 vCPUs (Intel Xeon).", "r²SCAN+rVV10 single point on a slab in our DFT code, with a search for lower electronic states, 2 runs (102 to 103 atoms): 267 to 663 s each on 16 vCPUs (AMD EPYC, Intel Xeon).", "optB88-vdW single point on a slab in our DFT code, with a search for lower electronic states, 2 runs (102 to 103 atoms): 71 to 83 s each on 16 vCPUs (AMD EPYC).", "RPBE single point on a slab in our DFT code, with a search for lower electronic states, 2 runs (102 to 103 atoms): 47 to 66 s each on 16 vCPUs (AMD EPYC).", "rev-vdW-DF2 force constants of an adsorbate by finite differences in our DFT code (103 atoms): 176 s on 16 vCPUs (AMD EPYC)."]}